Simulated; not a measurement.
{"material": "rutile TiO₂ with 1 Sn for Ti in 8 formula units, as a (110) film at −2% biaxial strain", "wanted": "its permittivity, soft modes and gap, as a capacitor's dielectric", "series": ["rutile TiO₂ with 1 M for Ti in 8 formula units, as a (110) film at −2% biaxial strain: M changes", "rutile TiO₂ with 1 Sn for Ti in 8 formula units, as a (hkl) film at −2% biaxial strain: the film's plane changes", "rutile TiO₂ with 1 Sn for Ti in 8 formula units, as a (110) film under biaxial strain: the strain changes"], "method": "Plane-wave PAW DFT in VASP 6.6.1 (a patched build, r10), at 0 K and without spin, in a neutral periodic cell, Ti₇SnO₁₆. It has a cutoff of 600 eV, mostly the GW potentials, a correction for Pulay stress, and 16 k-points, moved a quarter of a step off Γ. The learned potential PET-MAD searched for distortions from 33 shaken starts, and PBEsol relaxed its lowest 2 minima and went on from the lowest. Each functional relaxed the atoms and the lattice itself, and went on downhill wherever a vibration at Γ was unstable, alone or with a strain, whose stiffness was taken from the learned potential. So only distortions with this cell's period were tried. The film is a bulk cell with no surfaces, which can stretch and shear out of its plane. Its strain is counted from the stress-free cell's lattice in the same functional, with the shear that its dopants' order gives it, and is positive in tension. Force constants are by central differences: along all 69 directions in PBEsol, and along the soft and polar ones (10 in r²SCAN+rVV10 and 11 in the LDA) in the others, with PBEsol's between the rest. Optical permittivities and Born charges are by perturbation theory, which VASP doesn't have for meta-GGAs. So each permittivity that is labelled r²SCAN+rVV10 has that functional's structure and forces, but PBEsol's optical part and Born charges on that structure. For fields of 1 MV/cm, the atoms are relaxed at fixed strain under the field's forces on their zero-field Born charges, with the symmetry that the field leaves. Gaps are on a finer mesh through Γ. A hybrid's is for the r²SCAN+rVV10 structure, as PBEsol's gap there plus the hybrid's change from it on a coarse mesh. The dielectric-dependent hybrid is PBE0 with its share of exact exchange set to 1 over PBEsol's mean optical permittivity there.", "definitions": "Permittivities are relative and at fixed strain, for one domain with classical ions at 0 K, and have no part from moving walls, hopping defects or carriers. a, b and c are the conventional axes of the ideal rutile structure, as this cell deforms them. Where it shears them, values along a, b and c are along the three perpendicular directions that lie nearest to them. A mean is a third of the trace. A numerical range is for every force constant being 0.1 eV/Å² stiffer or softer, and a permittivity is given as over a value where a direction that carries a dipole is too flat to resolve. The permittivity between two fields is the change in electric displacement over the change in field, each applied to the relaxed cell. An axis's soft mode is the lowest transverse vibration that gives at least a tenth of the ions' permittivity along it, or else the one that gives most. Where several give about a tenth, a slight change in the forces can change which that is. Even with no strain, a film's plane can split equal vibrations, and so their share. A negative frequency is an imaginary one. A polar distortion is one that allows a polarisation which the ions on their ideal sites wouldn't, and may be only a dopant's off-centring. Shifts are from the nearest ideal sites, less the anions' mean shift. Their polarisation has no part from the electrons, and includes that of the atoms that move around a dopant or vacancy, which isn't ferroelectricity. Space groups hold within 0.012 Å, and coordinations are Hoppe's effective ones. A cell's framework is the bonds of the cations on Ti's sites, up to 1.3 times each one's mean length. The cell counts as its phase while it keeps most of the ideal framework's bonds, gains few others, and keeps roughly its shape, so it may be tilted, distorted, or rebuilt around a dopant.", "known_errors": ["Against measurements, where the first method is judged by marks that were set beforehand. In these checks alone, a cell with any polar distortion counts as having a 1/ε of 0, since none of the measured crystals is ferroelectric.", "1/ε of rutile, anatase, SnO₂ and GeO₂ at room temperature, in r²SCAN+rVV10, PBEsol and the LDA: 7 values are off by a mean 27%, 31% and 21%, or with signs −23%, −31% and −19% (mark 20%). That misses.", "1/ε of rutile, titanates and BaZrO₃ under 50 K, in r²SCAN+rVV10, PBEsol and the LDA: 6 values are off by a mean 32%, 49% and 31%, or with signs −27%, −49% and −2.7% (mark 20%). That misses.", "1/ε between undoped oxides or their axes, in r²SCAN+rVV10, PBEsol and the LDA: 20 changes are off by 23%, 24% and 26% of their mean size (mark 50%); the sign is right in 20, 20 and 20 of 20 (mark 80%). That passes. Scored again afterwards, with each polar cell's own permittivity: 20 changes are off by 24%, 26% and 26% of their mean size; the sign is right in 20, 19 and 20 of 20.", "1/ε with doping or alloying, in rutile, perovskites and MgO, where Al in rutile has only a sign, in r²SCAN+rVV10, PBEsol and the LDA: 7 changes are off by 132%, 122% and 136% of their mean size (mark 50%); the sign is right in 8, 5 and 7 of 10 (mark 80%). That misses. Scored again afterwards, with each polar cell's own permittivity: 7 changes are off by 62%, 72% and 63% of their mean size; the sign is right in 8, 6 and 7 of 10.", "Anatase's soft mode under strain, with no measurement on strained rutile, in r²SCAN+rVV10, PBEsol and the LDA: 3 changes are off by 113%, 121% and 62% of their mean size (mark 50%); the sign is right in 3, 3 and 3 of 3 (mark 100%). That misses.", "SrTiO₃'s permittivity between ±1 MV/cm at room temperature, from a fit that is probably extrapolated, and which of two directions in rutile a field lowers more, in r²SCAN+rVV10, PBEsol and the LDA: 1 value is off by 39%, 54% and 17%, or with signs 39%, 54% and 17% (mark 30%); the sign is right in 1, 1 and 1 of 1 (mark 100%). That misses.", "Undoped oxides' soft modes at room temperature, in r²SCAN+rVV10, PBEsol and the LDA: 11 values are off by a mean 17%, 27% and 15%, or with signs −14%, −27% and −9% (mark 15%). That misses.", "Lattice constants from rutile to RuO₂, IrO₂ and SnO₂, in r²SCAN+rVV10, PBEsol and the LDA: 6 changes are off by 10%, 17% and 16% of their mean size (mark 20%); the sign is right in 6, 6 and 6 of 6 (mark 100%). That passes.", "Undoped oxides' lattice constants at room temperature, in r²SCAN+rVV10, PBEsol and the LDA: 12 values are off by a mean 0.2%, 0.3% and 1.2%, or with signs −0.2%, −0.3% and −1.2% (mark 0.5%). That passes.", "Undoped oxides' optical permittivity, which for the first method is PBEsol's on its structure, in r²SCAN+rVV10, PBEsol and the LDA: 7 values are off by a mean 15%, 16% and 15%, or with signs 15%, 16% and 15% (mark 10%). That misses.", "Undoped oxides' gaps, mostly optical ones, in HSE06, the dielectric-dependent hybrid, r²SCAN+rVV10, PBEsol and the LDA: 18 values are off by a mean 8%, 6%, 29%, 42% and 40%, or with signs −2.6%, 3.0%, −29%, −42% and −40% (mark 10%); 11 changes are off by 38%, 20%, 38%, 48% and 43% of their mean size (mark 50%); the sign is right in 10, 11, 10, 9 and 10 of 11 (mark 80%). That passes.", "Undoped rutile TiO₂ is much too soft here. Its permittivity in r²SCAN+rVV10 is about 270 along a and 440 along c, against a measured 90 and 167 at room temperature, and 115 and 251 at 4 K (Samara and Peercy). So it probably turns polar too readily with strain or dopants. In PBEsol even the stress-free crystal distorts, by its vibration at (½, ½, ¼), which the real one doesn't.", "A ferroelectric cell's permittivity is that of one frozen domain. So a dopant or strain that makes it more polar can lower it here, and yet raise it at room temperature, by bringing the Curie point nearer. No such permittivity has a check against measurements.", "A finer k-mesh moved a soft mode's force constant by up to 0.1 eV/Å² in rutile, anatase and SrTiO₃, which is about 3% of a permittivity of 100, and 30% of one of 1,000. Equivalent axes can differ by as much. Four cases were repeated whole on finer meshes, which moved their gaps by under 1%.", "In the first 63 repeats in Quantum ESPRESSO, with other potentials, PBEsol's 1/ε differed by a median 3%. Soft crystals differed more: KTaO₃'s permittivity was about 330 here and 2,500 there, and BaO's 109 and 75.", "A doped cell is one arrangement, and not an average over them. So the arrangement, and the cell's shape, can decide the sign of a change, and of a trend with the share.", "The learned potential slightly favours polar forms. Of the first 135 cells that were searched again from another seed, two ended lower, by 1 and 4 meV per formula unit. "], "doubts": ["Some of these results are doubtful; see the notes after them."], "static_permittivity_normal_to_the_film": {"r²SCAN+rVV10": 89.0, "PBEsol": 76.8, "LDA": 98.4}, "static_permittivity_along_a_b_c": {"r²SCAN+rVV10": [74.5, 74.5, 68.9], "PBEsol": [74.6, 74.6, 78.3], "LDA": [76.7, 76.7, 66.6]}, "mean_static_permittivity": {"r²SCAN+rVV10": 72.6, "PBEsol": 75.9, "LDA": 73.3}, "principal_static_permittivities": {"r²SCAN+rVV10": [60.0, 64.2, 93.7], "PBEsol": [64.5, 72.4, 90.6], "LDA": [55.0, 63.6, 101]}, "optical_permittivity_along_a_b_c": {"PBEsol on the r²SCAN+rVV10 structure": [6.6, 6.6, 7.78], "PBEsol": [6.51, 6.51, 7.75], "LDA": [6.67, 6.67, 7.81]}, "normal to the film": {"static_permittivity's_numerical_range": {"r²SCAN+rVV10": [85.3, 93.3], "PBEsol": [74.1, 79.9], "LDA": [94.1, 103]}, "permittivity_between_fields_of_±1_MV_per_cm": {"r²SCAN+rVV10": 116, "PBEsol": 85.3, "LDA": 272}, "polarisation_gained_in_each_field_uC_per_cm2": {"r²SCAN+rVV10": [10.15, 10.15], "PBEsol": [7.46, 7.46], "LDA": [23.97, 23.97]}, "energy_stored_in_each_field_J_per_cm3": {"r²SCAN+rVV10": [5.8, 5.8], "PBEsol": [3.92, 3.92], "LDA": [13.15, 13.15]}}, "soft_mode_along_a_b_c_per_cm": {"r²SCAN+rVV10": [71, 71, 224], "PBEsol": [87, 87, 175], "LDA": [69, 69, 219]}, "its_share_of_the_ions'_permittivity": {"r²SCAN+rVV10": [0.14, 0.14, 0.21], "PBEsol": [0.15, 0.15, 0.12], "LDA": [0.13, 0.13, 0.14]}, "the_cell's_lowest_and_highest_optical_vibration_per_cm": {"PBEsol": [74, 823]}, "gap_eV": {"r²SCAN+rVV10": 2.36, "PBEsol": 1.99, "LDA": 1.94, "HSE06": 3.6, "dielectric-dependent hybrid": 3.33}, "dielectric-dependent_hybrid's_share_of_exact_exchange": 0.143, "space_group": {"r²SCAN+rVV10": "C2/m", "PBEsol": "C2/m", "LDA": "C2/m"}, "a_b_c_A": {"r²SCAN+rVV10": [4.595, 4.595, 2.923], "PBEsol": [4.613, 4.613, 2.914], "LDA": [4.559, 4.559, 2.894]}, "angles_deg": {"r²SCAN+rVV10": [90.0, 90.0, 88.2], "PBEsol": [90.0, 90.0, 88.2], "LDA": [90.0, 90.0, 88.2]}, "volume_per_formula_unit_A3": {"r²SCAN+rVV10": 30.84, "PBEsol": 30.99, "LDA": 30.06}, "mean_polar_shift_of_Ti_along_a_b_c_A": {"r²SCAN+rVV10": [0.0, 0.0, 0.0], "PBEsol": [0.0, 0.0, 0.0], "LDA": [0.0, 0.0, 0.0]}, "as_a_film": {"normal_along_a_b_c": [0.71, 0.71, 0.0], "mean_stress_in_the_plane_GPa": {"r²SCAN+rVV10": -12.0, "PBEsol": -10.4, "LDA": -12.8}, "energy_over_the_stress-free_cell_meV_per_formula_unit": {"r²SCAN+rVV10": 44.1, "PBEsol": 37.3, "LDA": 47.9}}, "what_explains_them_in_r²SCAN+rVV10": {"by_element": {"Ti": {"mean_bond_A": 1.932, "shortest_bond_A": 1.85, "coordination": 5.8, "largest_shift_A": 0.15, "mean_PBEsol_born_charge_along_a_b_c_e": [5.92, 5.92, 7.24]}, "Sn": {"mean_bond_A": 2.021, "shortest_bond_A": 1.988, "coordination": 6.0, "largest_shift_A": 0.0, "mean_PBEsol_born_charge_along_a_b_c_e": [4.72, 4.72, 5.17]}, "O": {"largest_shift_A": 0.1, "mean_PBEsol_born_charge_along_a_b_c_e": [-2.88, -2.88, -3.49]}}, "framework's_bonds": {"ideal": 48, "lost": 0, "new": 0}, "valence_edge": {"over_the_mean_potential_at_the_oxygen_cores_eV": 122.79, "elements'_shares": {"O": 0.98}}, "conduction_edge": {"over_the_mean_potential_at_the_oxygen_cores_eV": 125.14, "elements'_shares": {"Ti": 0.92, "O": 0.07}}}, "changes": {"from": "rutile TiO₂ with 1 Sn for Ti in 8 formula units, as a (110) film at 0% biaxial strain", "1000 over the static permittivity normal to the film": {"r²SCAN+rVV10": 6.7, "PBEsol": 9.3, "LDA": 4.9, "methods_agree_on_the_sign": "yes"}, "1000 over the mean static permittivity": {"r²SCAN+rVV10": 10.0, "PBEsol": 9.7, "LDA": 10.7, "methods_agree_on_the_sign": "yes"}, "the permittivity between fields of ±1 MV/cm normal to the film": {"r²SCAN+rVV10": -52.0, "PBEsol": -92.7, "LDA": 120.0, "methods_agree_on_the_sign": "no"}, "the gap, in eV": {"r²SCAN+rVV10": 0.07, "PBEsol": 0.07, "LDA": 0.07, "HSE06": 0.07, "dielectric-dependent hybrid": 0.12, "methods_agree_on_the_sign": "yes"}}, "r²SCAN+rVV10_structure": {"cell_A": [[4.665, 4.665, -0.002], [4.523, -4.523, 0.0], [-4.594, -0.071, -5.845]], "fractional_positions": {"Ti": "0.3577 0.8791 0.7581; 0.8923 0.3709 0.7419; 0.2705 0.2520 0.5040; 0.6250 0.1250 0.2500; 0.9795 0.9980 0.9960; 0.7365 0.7502 0.5005; 0.5135 0.4998 0.9995", "Sn": "0.1250 0.6250 0.2500", "O": "0.3739 0.1771 0.7474; 0.3739 0.5703 0.7474; 0.0516 0.7561 0.5123; 0.4583 0.7570 0.5140; 0.1250 0.3142 0.2500; 0.1250 0.9358 0.2500; 0.1984 0.4939 0.9877; 0.8761 0.0729 0.7526; 0.8761 0.6797 0.7526; 0.5567 0.2496 0.4992; 0.9450 0.2477 0.4955; 0.6250 0.4295 0.2500; 0.3050 0.0023 0.0045; 0.6933 0.0004 0.0008; 0.6250 0.8205 0.2500; 0.7917 0.4930 0.9860"}}, "notes_on_the_results": {"doubts": ["In the LDA a field of 1 MV/cm polarises it over 50% more than its static permittivity would, so it's probably driven into or near another form, and may not come back."]}, "run_times": ["a search with the learned potential PET-MAD, 2 runs (24 atoms): 79 to 127 s each on 16 vCPUs (AMD EPYC).", "PBEsol relaxation in VASP, 5 runs (24 atoms): 122 to 412 s each on 16 vCPUs (AMD EPYC, Intel Xeon).", "PBEsol forces on displaced atoms in VASP, 8 runs (24 atoms): 650 to 1,558 s each on 16 vCPUs (AMD EPYC, Intel Xeon).", "r²SCAN+rVV10 relaxation in VASP, 2 runs (24 atoms): 1,164 to 1,307 s each on 16 vCPUs (AMD EPYC, Intel Xeon).", "PBEsol permittivity and Born charges by perturbation theory in VASP, 3 runs (24 atoms): 1,529 to 2,231 s each on 16 vCPUs (AMD EPYC, Intel Xeon).", "r²SCAN+rVV10 forces on displaced atoms in VASP, 9 runs (24 atoms): 596 to 1,068 s each on 16 vCPUs (AMD EPYC, Intel Xeon).", "r²SCAN+rVV10 relaxation under constant forces in VASP, 2 runs (24 atoms): 1,345 to 1,367 s each on 16 vCPUs (AMD EPYC).", "r²SCAN+rVV10 levels on a fine mesh in VASP (24 atoms): 592 s on 16 vCPUs (AMD EPYC).", "PBEsol relaxation under constant forces in VASP (24 atoms): 356 s on 16 vCPUs (AMD EPYC).", "PBEsol levels on a fine mesh in VASP, 3 runs (24 atoms): 201 to 222 s each on 16 vCPUs (AMD EPYC, Intel Xeon).", "LDA relaxation in VASP, 2 runs (24 atoms): 316 to 422 s each on 16 vCPUs (AMD EPYC).", "LDA forces on displaced atoms in VASP, 4 runs (24 atoms): 354 to 1,683 s each on 16 vCPUs (AMD EPYC, Intel Xeon).", "LDA permittivity and Born charges by perturbation theory in VASP (24 atoms): 1,212 s on 16 vCPUs (AMD EPYC).", "LDA relaxation under constant forces in VASP (24 atoms): 849 s on 16 vCPUs (AMD EPYC).", "LDA levels on a fine mesh in VASP (24 atoms): 299 s on 16 vCPUs (AMD EPYC).", "HSE06 single point in VASP, 2 runs (24 atoms): 780 to 847 s each on 32 vCPUs (AMD EPYC, Intel Xeon).", "dielectric-dependent hybrid single point in VASP (24 atoms): 721 s on 32 vCPUs (AMD EPYC)."]}